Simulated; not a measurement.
{"formula": "HfTiFe2Ir2Al2", "space_group": "P-4m2", "property": "Bader charges", "method": {"name": "r²SCAN, with Bader's analysis of the density", "program": "our DFT code", "known_error": "In our tests on over 100 crystals, our DFT code's and VASP's mean charges of an element differed by 0.01 e in the median, and by about 0.3 e at most, in perchlorates, where our DFT code's match a calculation with all the electrons."}, "notes": ["Sites are numbered by element in the order of the structure's list, and are given only where an element's atoms differ by 0.05 e or more.", "A Bader charge is not an oxidation state: in a salt it's usually smaller, and in an alloy it also counts how the atoms share the space.", "Our own script averages the atoms' charges, and gives any maximum of the density on a bond between two like atoms of a non-metal or metalloid to those atoms.", "The values leave out spin–orbit coupling.", "The remaining notes are on the crystal's structure and ground state.", "r²SCAN puts the magnetic metals Cr, Fe and Co too low in energy beside many of their compounds, so one that has been made can seem unstable, most of all where that element is among its competing phases.", "In an intermetallic compound, boride, carbide or silicide of a transition metal, the gap in r²SCAN can be too wide as well as too narrow."], "structure": {"cell": {"a": 4.273, "c": 6.06}, "sites": [["Hf", "1a", 0, 0, 0], ["Ti", "1c", 0.5, 0.5, 0.5], ["Fe", "2g", 0, 0.5, 0.2591], ["Ir", "2g", 0, 0.5, 0.741], ["Al", "1b", 0.5, 0.5, 0], ["Al", "1d", 0, 0, 0.5]], "relaxed_in": "r²SCAN", "starting_structure": "a calculated one from the Open Quantum Materials Database"}, "values": {"mean_charges_e": {"Hf": 1.64, "Ti": 1.51, "Fe": -0.63, "Ir": -2.9, "Al": 1.96}, "charges_of_unlike_sites_e": {"Al1": 1.88, "Al2": 2.03}, "mean_basin_volumes_Å3": {"Hf": 11.6, "Ti": 8.7, "Fe": 14.3, "Ir": 25.3, "Al": 5.6}}, "ground_state": {"method": "r²SCAN", "program": "our DFT code", "energy_above_hull_meV_per_atom": 33, "magnetic_order": "none"}, "run_times": {"this_property": ["Our DFT code, r²SCAN single point with Bader charges (8 atoms, 360 k-points): 27 s on 4 vCPUs (AMD EPYC)."]}}